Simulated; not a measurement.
{"reaction": "Ta(NtBu)Br3 → Ta(NtBu)Br2 + Br", "what": "Loss of Br from tribromo(tert-butylimido)tantalum as a radical, in the gas", "ligands": {"NtBu": "tert-butylimido"}, "about": "Each species is calculated as one uncharged molecule in vacuum, in its lowest form found, whatever its form in a real solid, liquid or vapour. Molecules are chosen to fill series, and some have never been made.", "series": ["Loss of Br from M(NtBu)Br3 as a radical, in the gas", "Loss of X from Ta(NtBu)X3 as a radical, in the gas", "Loss of Br from TaBr3Z (Z doubly bound) as a radical, in the gas"], "method": {"program": "The DFT code, in Gaussian basis sets, with all electrons and scalar relativity (X2C).", "structures": "Shapes, conformers and spins were searched with the learned potential OrbMol-v2. The lowest few of each spin were then relaxed in PBE0-D3(BJ), which also gave the harmonic vibrations. That used x2c-TZVPPall on C and H, and the energies' basis on other atoms.", "energies": "Single points on those structures, each with a search for lower electronic states, in x2c-TZVPPall (quadruple zeta from K on) with added diffuse functions, and with no counterpoise correction. Open shells are unrestricted, and so is a singlet where that lowers it. Each species has the spin that is lowest in ωB97M-V, which is the main method. ωB97M(2) is a double hybrid. Its second-order term can fail badly for a partly filled d shell, above all in the first row.", "CCSD(T)": "On restricted Hartree–Fock orbitals, in x2c-TZVPPall, plus MP2's change on going to x2c-QZVPPall with added diffuse functions. Hf to Hg instead have cc-pwCVTZ-PP and cc-pwCVQZ-PP, with core potentials. The valence is correlated, with any shells just under it, and the rest is frozen. It isn't extrapolated to a complete basis.", "thermal_terms": "An ideal gas at 1 bar, of rigid rotors with PBE0-D3(BJ)'s unscaled harmonic vibrations. The entropy of modes under about 100 cm⁻¹ is damped by Grimme's formula. Only one conformer counts, so entropies and free energies of floppy molecules are rough. All the methods share these terms, and the spin–orbit shift.", "charges_and_bond_orders": "Intrinsic charges and spin populations come from the DFT code's own form of intrinsic atomic orbitals, and bond orders are Wiberg–Mayer indices in similar orbitals.", "spin_orbit_coupling": "Its shift is that of self-consistent two-component PBE0, in a triple-zeta basis with spin–orbit core potentials on heavy atoms. A light degenerate radical has its first-order lowering instead, and a free F, Cl or Br atom has its hydride's shift plus that lowering (an atom's from the DFT code's built-in PBE atom)."}, "check_against_measurements": "On 30 measured transition metals' bond enthalpies (nearly all to F, Cl or methyl, and none of them to Zr or Hf), ωB97M-V is off by a mean of 18 kJ/mol (4.8%), and passes the marks that were set beforehand. Its changes between like molecules are 23% off, and 47 of the 49 clear ones have the right sign. The other methods' mean errors are PBE0-D3(BJ) 3.7%, r²SCAN-D4 6.2%, ωB97M(2) 5.3%, CCSD(T) 3.8% on 25. CCSD(T)'s leaves out 1 case with a free Cu atom or opposed spins, withheld by a rule made after this check showed that such values can be far off.", "check_of_the_search": "Of 139 random reactions that were searched again, with 2.5 times the effort and other random starts, 0 of 263 species and 2 of 32 saddles came out over 4 kJ/mol lower. The largest fall in a barrier was 41 kJ/mol (13%). The reaction enthalpies moved by a mean of 0.1 kJ/mol (0.04%). That leaves out 1 whose repeat hadn't ended.", "products_less_reactants": {"enthalpy_at_298_K_kJ_per_mol": {"ωB97M-V": 394.5, "PBE0-D3(BJ)": 407.6, "r²SCAN-D4": 412.4, "ωB97M(2)": 414.2, "CCSD(T)": 409.5}, "agreement": "The 5 values agree on its sign. They span 20 kJ/mol, or 5% of ωB97M-V's.", "its_parts_kJ_per_mol": {"ωB97M-V electronic energy": 412.8, "spin–orbit shift": -16.3, "PBE0-D3(BJ) zero-point energy": -3.3, "heating to 298 K": 1.3}, "PBE0-D3(BJ)_entropy_at_298_K_J_per_mol_K": 156, "ωB97M-V_Gibbs_energy_at_1_bar_kJ_per_mol": {"298 K": 348, "500 K": 315, "700 K": 283}, "D3(BJ)_dispersion's_part_of_PBE0's_value_kJ_per_mol": 12.3}, "the_broken_bond_in_PBE0-D3(BJ)": {"ligand": "Br", "distances_Å": {"Ta–Br": 2.433}, "bond_order": 0.99, "relaxed_force_constant_N_per_m": 225, "ligand's_intrinsic_charge_e": -0.3, "ligand's_Bader_charge_e": -0.55, "electronic_energy_to_part_the_unrelaxed_fragments_kJ_per_mol": 452, "their_relaxation_afterwards_kJ_per_mol": {"the rest": -27, "the ligand": 0}}, "ceilings_on_the_rate": {"method": "A rough ceiling, as no path was searched: the equilibrium constant, times the rate at which the two products would rejoin if every collision of hard spheres 5 Å across did so, and at most kT/h. A barrier to rejoining, a change of spin or the need to line up makes the real rate lower, perhaps by powers of ten. It's the forward rate alone, in the high-pressure limit, so a small molecule at a reactor's pressure can be far slower, and a surface far faster. The rates aren't checked against measurements, and an error of 10 kJ/mol changes one 8-fold at 300 °C. The methods share their entropies, whose error can be tenfold too, and isn't in the spread.", "200 °C": {"log10_of_the_rate_per_s": {"ωB97M-V": -25.6, "PBE0-D3(BJ)": -27.1, "r²SCAN-D4": -27.6, "ωB97M(2)": -27.8, "CCSD(T)": -27.3}, "spread_across_methods_in_powers_of_ten": 2.2, "in_ωB97M-V": {"set_by": "the products' parting", "ΔH_kJ_per_mol": 394, "log10_of_the_prefactor_of_exp(−ΔH/RT)_per_s": 17.9}}, "300 °C": {"log10_of_the_rate_per_s": {"ωB97M-V": -18.0, "PBE0-D3(BJ)": -19.2, "r²SCAN-D4": -19.6, "ωB97M(2)": -19.8, "CCSD(T)": -19.4}, "spread_across_methods_in_powers_of_ten": 1.8, "in_ωB97M-V": {"set_by": "the products' parting", "ΔH_kJ_per_mol": 394, "log10_of_the_prefactor_of_exp(−ΔH/RT)_per_s": 17.9}}, "400 °C": {"log10_of_the_rate_per_s": {"ωB97M-V": -12.7, "PBE0-D3(BJ)": -13.7, "r²SCAN-D4": -14.1, "ωB97M(2)": -14.2, "CCSD(T)": -13.8}, "spread_across_methods_in_powers_of_ten": 1.5, "in_ωB97M-V": {"set_by": "the products' parting", "ΔH_kJ_per_mol": 393, "log10_of_the_prefactor_of_exp(−ΔH/RT)_per_s": 17.8}}}, "species": [{"species": "Ta(NtBu)Br3", "name": "tribromo(tert-butylimido)tantalum", "formula": "C4H9Br3NTa", "spin": "singlet", "starts_relaxed": {"by the learned potential": 24, "by DFT, until clearly higher": 2}, "in_PBE0-D3(BJ)": {"bonds_to_the_centre": [{"ligand": "NtBu", "count": 1, "distances_Å": {"Ta–N": 1.734}, "bond_order": 2.16, "relaxed_force_constant_N_per_m": 836, "ligand's_intrinsic_charge_e": -0.22}, {"ligand": "Br", "count": 3, "distances_Å": {"Ta–Br": 2.433}, "bond_order": 0.99, "relaxed_force_constant_N_per_m": 225, "ligand's_intrinsic_charge_e": -0.3}], "angles_degrees": {"Br–Ta–Br": [112], "Br–Ta–N": [106, 107]}, "centre's_charge_e": {"intrinsic": 1.13, "Bader": 2.31}, "dipole_moment_D": 2.13, "highest_filled_level_eV": -7.75, "orbital_gap_eV": 5.52, "zero_point_energy_kJ_per_mol": 339.2, "entropy_at_298_K_J_per_mol_K": 503, "strongest_harmonic_infrared_bands_[cm⁻¹,km/mol]": [[281, 83], [1343, 279], [3053, 54], [3138, 60], [3140, 50]], "atoms_Å": "Ta 0.000 0.000 0.000; C 0.757 3.827 -0.466; C 0.813 2.959 0.789; C 2.229 2.934 1.359; C -0.176 3.466 1.835; N 0.445 1.619 0.431; H 1.437 3.444 -1.228; H 1.045 4.853 -0.226; H -0.253 3.837 -0.879; H 2.277 2.284 2.234; H 2.934 2.561 0.615; H 2.533 3.940 1.654; H 0.070 4.491 2.119; H -1.193 3.449 1.440; H -0.143 2.841 2.728; Br 1.499 -1.479 1.219; Br 0.288 -0.171 -2.409; Br -2.322 -0.279 0.671"}}, {"species": "Ta(NtBu)Br2", "name": "dibromo(tert-butylimido)tantalum", "formula": "C4H9Br2NTa", "spin": "doublet", "⟨S²⟩_in_ωB97M-V": 0.755, "starts_relaxed": {"by the learned potential": 32, "by DFT, until clearly higher": 1}, "in_PBE0-D3(BJ)": {"bonds_to_the_centre": [{"ligand": "NtBu", "count": 1, "distances_Å": {"Ta–N": 1.739}, "bond_order": 2.18, "relaxed_force_constant_N_per_m": 811, "ligand's_intrinsic_charge_e": -0.26}, {"ligand": "Br", "count": 2, "distances_Å": {"Ta–Br": 2.442}, "bond_order": 0.94, "relaxed_force_constant_N_per_m": 213, "ligand's_intrinsic_charge_e": -0.36}], "angles_degrees": {"Br–Ta–Br": [135], "Br–Ta–N": [113]}, "centre's_charge_e": {"intrinsic": 0.98, "Bader": 1.93}, "centre's_intrinsic_spin_population": 1.13, "dipole_moment_D": 1.62, "highest_filled_level_eV": -6.4, "orbital_gap_eV": 3.86, "zero_point_energy_kJ_per_mol": 335.8, "entropy_at_298_K_J_per_mol_K": 484, "strongest_harmonic_infrared_bands_[cm⁻¹,km/mol]": [[285, 56], [1340, 281], [3051, 61], [3135, 63], [3138, 57]], "atoms_Å": "Ta 0.000 0.000 0.000; C 0.282 3.913 -0.164; C -0.795 2.986 -0.725; C -2.148 3.307 -0.095; C -0.869 3.119 -2.244; N -0.440 1.635 -0.397; H 0.042 4.952 -0.398; H 0.350 3.807 0.919; H 1.254 3.674 -0.598; H -2.917 2.635 -0.481; H -2.439 4.334 -0.324; H -2.102 3.190 0.988; H 0.092 2.868 -2.695; H -1.625 2.446 -2.649; H -1.129 4.142 -2.523; Br -0.806 -0.680 2.203; Br 1.323 -1.078 -1.748"}}, {"species": "Br", "name": "bromine atom", "formula": "Br", "smiles": "[Br]", "spin": "doublet", "⟨S²⟩_in_ωB97M-V": 0.752}], "run_times": ["search over shapes, conformers and spins, with the learned potential OrbMol-v2, 2 runs (17 to 18 atoms): 68 to 93 s each on 4 vCPUs (AMD EPYC).", "PBE0-D3(BJ) relaxations and vibrations, in the DFT code (18 atoms): 574 s on 16 vCPUs (AMD EPYC).", "single points in four functionals, with PBE0's charges and bond orders, in the DFT code (18 atoms): 200 s on 16 vCPUs (AMD EPYC).", "PBE0-D3(BJ) relaxations and vibrations, in the DFT code (17 atoms): 2,132 s on 8 vCPUs (AMD EPYC).", "single points in four functionals, with PBE0's charges and bond orders, in the DFT code (17 atoms): 463 s on 8 vCPUs (AMD EPYC).", "PBE0-D3(BJ) relaxations and vibrations, in the DFT code (1 atoms): 7 s on 4 vCPUs (Intel Xeon).", "single points in four functionals, with PBE0's charges and bond orders, in the DFT code (1 atoms): 12 s on 4 vCPUs (Intel Xeon).", "PBE0 single points without and with spin–orbit coupling, in the DFT code, 2 runs (17 to 18 atoms): 48 to 211 s each on 8 vCPUs (AMD EPYC).", "CCSD(T) in a triple-zeta basis, and MP2 in a quadruple-zeta one, in the DFT code (18 atoms): 37 s on one H200.", "CCSD(T) in a triple-zeta basis, and MP2 in a quadruple-zeta one, in the DFT code (17 atoms): 88 s on one H100.", "PBE0 single points without and with spin–orbit coupling, in the DFT code (2 atoms): 3 s on 4 vCPUs (AMD EPYC).", "CCSD(T) in a triple-zeta basis, and MP2 in a quadruple-zeta one, in the DFT code (1 atoms): 4 s on 4 vCPUs (AMD EPYC).", "PBE0-D3(BJ) single points of the two unrelaxed fragments, in the DFT code (17 atoms): 52 s on 8 vCPUs (AMD EPYC)."]}